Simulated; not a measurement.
{"subject": "Si with N on 0.781% of the Si sites (3.9×10²⁰ cm⁻³)", "series": ["Dopants on 0.781% of the Si sites of Si (3.9×10²⁰ cm⁻³)", "N in Si"], "host": {"name": "Si", "space_group": "Fd-3m", "conventional_vectors_ang": {"a": [5.444, 0.0, 0.0], "b": [0.0, 5.444, 0.0], "c": [0.0, 0.0, 5.444]}, "about": "Its lattice was relaxed beforehand in our DFT code, with r²SCAN.", "conduction_edge_at": "0.83 of the way from Γ to X", "valence_edge_at": "Γ"}, "cell": {"about": "One neutral dopant in a periodic cell with the undoped lattice, so the dopants form an ordered array, all of them substitutional, with no pairs, clusters or compensating defects. It doesn't show whether so much can be dissolved, or how much of it would be active in a real sample. In particular, one neutral dopant can't form a negative DX centre by taking another's electron.", "formula": "Si127N", "nearest_dopants_apart_ang": 15.4, "vectors_ang": [[0.0, 10.889, 10.889], [10.889, 0.0, 10.889], [10.889, 10.889, 0.0]]}, "structure": {"method": "r²SCAN in VASP 6.6.1 (our patched build), on a k-mesh of 3×3×3, through Γ, with our own optimiser. PBEsol first relaxed 6 starts with no symmetry in a cell of 64 atoms: the dopant on its site, with its neighbours moved out or in, with a bond broken in either of two ways, and shaken. r²SCAN then relaxed the lowest few there, each with the symmetry that it nearly had, and the best once more with no symmetry and a bond stretched. The lowest, and up to three others that might be lower at this concentration, were then relaxed in this cell. A form with less symmetry is taken only if it's lower by about 0.03 eV. In r²SCAN, a dopant whose valence differs from the replaced atom's began with a moment, and unless one is given lost it, or was lower without it. A hybrid's own relaxation, which wasn't run, might trap a carrier that this leaves free.", "site": "Si site, beside 4 Si", "point_group": "3m", "keeps_the_site's_symmetry": false, "dopant's_move_ang": 0.56, "bonds_ang": ["Si 1.853", "Si 1.853", "Si 1.853", "Si 3.128"], "moment_bohr_magnetons": 1.0, "the_replaced_atom's_bonds_ang": ["Si 2.357", "Si 2.357", "Si 2.357", "Si 2.357"], "atoms_near_the_dopant_ang": ["N 0.000 0.000 0.000", "Si -0.895 1.354 0.895", "Si 1.354 -0.895 0.895", "Si -0.895 -0.895 -1.354", "Si 1.806 1.806 -1.806", "Si 0.288 -2.386 2.386", "Si -2.386 -2.386 -0.288", "Si -2.386 0.288 2.386", "Si 2.929 0.333 2.298", "Si -2.298 0.333 -2.929", "Si 0.333 2.929 2.298", "Si -2.298 2.929 -0.333", "Si 0.333 -2.298 -2.929", "Si 2.929 -2.298 -0.333", "Si -1.062 -1.062 3.785", "Si -3.785 -1.062 1.062", "Si -1.062 -3.785 1.062"], "other_forms": [{"energy_over_it_eV": 0.17, "site": "Si site, beside 4 Si", "point_group": "-43m", "keeps_the_site's_symmetry": true, "dopant's_move_ang": 0.0, "bonds_ang": ["Si 2.043", "Si 2.043", "Si 2.043", "Si 2.043"]}], "notes": ["Another site or form lies close, and the other methods might prefer it."]}, "lattice_strain": {"method": "r²SCAN in VASP 6.6.1 (our patched build): the doped cell's stress, less the undoped cell's and corrected for the plane waves' cutoff and the forces left on its atoms, over the host's stiffness. This is the strain that would free the cell, to first order, averaged over the dopant's orientations. It includes the free carriers' own effect. The bands below are at the undoped lattice, and the gap's further change is the undoped host's under this strain, in r²SCAN.", "known_error": "Against measured lattices, for 17 dopants in Si, Ge, diamond, GaAs, GaSb and two oxides, the median error in the strain over the dopants' density was 0.25 Å³, or 9%, with every sign right, which passed our check. In those oxides, Nb's in SrTiO₃ was 1% too large, and Sn's in In₂O₃ 37% too small. It has no layered host.", "mean_linear_strain_percent": -0.229, "linear_strain_over_the_dopants'_density_ang3": -5.91, "gap's_further_change_eV": -0.012}, "bands": {"method": "Each method is a self-consistent run in VASP 6.6.1 (our patched build) on the structure above, with a Gaussian smearing of 0.08 eV and no spin–orbit coupling. Our own script unfolds its orbitals by projecting them on the host's Bloch states. A doped cell's band edge is where most of the weight of the host's edge state has gone, so the dopant's own states may lie in the gap beyond it. Where the dopant splits degenerate states, an edge or valley is the mean of those that fold onto one k-point of the cell. Changes are from the same cell with no dopant, and an edge's own shift is against the mean potential at the cores of the host's atoms beyond the dopant's neighbours. A share on an atom is that of the weight within all the atoms' spheres. Carriers count as free where over half of their orbital (or 35%, if that gives a whole number of them) lies on the host's few states nearest the edge, or nearly all on its nearest dozen, and the edge itself holds some. Two filled orbitals that share one such state evenly count as one. The plane waves reach 430 eV, with the PAW files N_GW and Si_GW. The array folds host states near the conduction edge onto each other, and the dopant's self-consistent potential mixes them. The scattering potential is the root-mean-square matrix element between those that first become nearly level, about 0.04 eV from the edge and 0.58 Å⁻¹ apart, times the cell's volume. Where a second band is nearly level at the same wavevector, the mean includes the element with it too, which may be zero by symmetry. In the Born approximation the rate of scattering between them goes as its square. It isn't a mobility, and says nothing of scattering between other states. It's left out where the dopant mixes them strongly with further levels. Levels are from the doped cell's valence edge, and their ranges are over the k-points that were run. The dopant's own are the states with over a quarter of their weight on it, within the energies that were looked at.", "known_error": "Which of a dopant's carriers are bound, and its own levels, weren't checked against measurements, and one dopant in a cell can't be a mixture of charge states. Mo on 6.25% of In₂O₃'s In sites has no free electrons here in HSE06, though measured Mo-doped films have 2 to 5×10²⁰ cm⁻³. In our tests on F in ZnO and Al in Si, a cutoff of 620 eV with finer grids moved the meta-GGAs' change of gap, Fermi level and mass by at most 1%. For Al in 54 atoms of Si, a finer k-mesh moved HSE06's by 3%, 1% and under 1%. The array's shape matters. For 147 dopants in two shapes of cell, scaled to one concentration, r²SCAN's change of gap differed by a median of 0.012 eV (28% of it), and for one in ten by over 0.04 eV, or more than its own size.", "r²SCAN, a meta-GGA": {"k_mesh": "3×3×3, through Γ", "spin": "It was started with a moment, and the array's moments are all parallel. An edge's level is the two spins' mean.", "outcome": "It gives no free carriers.", "moment_bohr_magnetons": {"cell": 1.0, "in_the_dopant's_sphere": 0.06, "in_its_neighbours'": 0.23}, "undoped_gap_eV": 0.779, "gap_change_eV": -0.027, "conduction_edge": {"shift_eV": -0.039, "weight_kept_percent": 52, "on_the_dopant_percent": 4.1, "split_in_the_minority_spin_between": [{"shift_eV": -0.099, "weight_percent": 52}, {"shift_eV": 0.111, "weight_percent": 29}, {"shift_eV": 0.23, "weight_percent": 17}], "minority_spin_over_majority_eV": -0.121}, "valence_edge": {"shift_eV": -0.011, "weight_kept_percent": 94, "on_the_dopant_percent": 1.0, "split_in_the_majority_spin_between": [{"shift_eV": -0.032, "weight_percent": 63}, {"shift_eV": 0.042, "weight_percent": 30}], "minority_spin_over_majority_eV": -0.007}, "gap_between_the_cell's_filled_and_empty_bands_at_the_k_points_run_eV": 0.409, "notes": ["The cell's own gap is narrower than that between these edges, since other states lie between them."]}, "TASK, a meta-GGA made for band gaps": {"k_mesh": "3×3×3, through Γ", "spin": "It was started with a moment, and the array's moments are all parallel. An edge's level is the two spins' mean.", "outcome": "It gives no free carriers.", "moment_bohr_magnetons": {"cell": 1.0, "in_the_dopant's_sphere": 0.05, "in_its_neighbours'": 0.28}, "undoped_gap_eV": 1.024, "conduction_edge": {"note": "It isn't well defined, since the dopant spreads its weight over levels that lie well apart.", "split_in_the_minority_spin_between": [{"shift_eV": -0.113, "weight_percent": 48}, {"shift_eV": 0.101, "weight_percent": 29}, {"shift_eV": 0.234, "weight_percent": 20}]}, "valence_edge": {"shift_eV": -0.013, "weight_kept_percent": 94, "on_the_dopant_percent": 1.0, "split_in_the_majority_spin_between": [{"shift_eV": -0.037, "weight_percent": 63}, {"shift_eV": 0.054, "weight_percent": 30}], "minority_spin_over_majority_eV": -0.011}, "gap_between_the_cell's_filled_and_empty_bands_at_the_k_points_run_eV": 0.633}, "LAK, a meta-GGA made for gaps and bonding": {"k_mesh": "3×3×3, through Γ", "spin": "It was started with a moment, and the array's moments are all parallel. An edge's level is the two spins' mean.", "outcome": "It gives no free carriers.", "moment_bohr_magnetons": {"cell": 1.0, "in_the_dopant's_sphere": 0.06, "in_its_neighbours'": 0.25}, "undoped_gap_eV": 1.136, "gap_change_eV": -0.037, "conduction_edge": {"shift_eV": -0.043, "weight_kept_percent": 52, "on_the_dopant_percent": 4.3, "split_in_the_minority_spin_between": [{"shift_eV": -0.095, "weight_percent": 52}, {"shift_eV": 0.103, "weight_percent": 26}, {"shift_eV": 0.22, "weight_percent": 19}], "minority_spin_over_majority_eV": -0.104}, "valence_edge": {"shift_eV": -0.006, "weight_kept_percent": 92, "on_the_dopant_percent": 0.9, "split_in_the_majority_spin_between": [{"shift_eV": -0.031, "weight_percent": 63}, {"shift_eV": 0.064, "weight_percent": 29}], "minority_spin_over_majority_eV": -0.01}, "gap_between_the_cell's_filled_and_empty_bands_at_the_k_points_run_eV": 0.726, "scattering_potential_for_electrons_eV_ang3": 130.0, "impurity_bands_in_the_gap": [{"spin": "majority", "mean_eV": 0.06, "range_eV": [0.02, 0.1], "filled_percent": 100, "on_the_dopant_percent": 11, "on_its_neighbours_percent": 35, "can_hold_electrons": 1}], "energies_looked_at_eV": [-0.9, 3.1], "notes": ["The cell's own gap is narrower than that between these edges, since other states lie between them."]}, "no_result": {"HSE06": "It wasn't run in this cell."}, "agreement": "The methods agree on the number of free carriers. At the undoped lattice the gap narrows in r²SCAN and LAK."}, "run_times": ["PBEsol relaxation of a doped cell in VASP, 6 runs (64 atoms): 239 to 654 s each on 8 vCPUs (AMD EPYC, Intel Xeon).", "r²SCAN relaxation of a doped cell in VASP (64 atoms): 1,013 s on 16 vCPUs (Intel Xeon).", "r²SCAN relaxation of a doped cell in VASP, 5 runs (64 to 128 atoms): 1,055 to 3,526 s each on 32 vCPUs (AMD EPYC, Intel Xeon).", "r²SCAN bands of the doped cell in VASP (128 atoms): 3,624 s on 32 vCPUs (Intel Xeon).", "r²SCAN bands of the undoped cell in VASP (128 atoms): 1,404 s on 32 vCPUs (AMD EPYC).", "TASK bands of the doped cell in VASP (128 atoms): 3,980 s on 32 vCPUs (AMD EPYC).", "TASK bands of the undoped cell in VASP (128 atoms): 1,558 s on 32 vCPUs (AMD EPYC).", "LAK bands of the doped cell in VASP (128 atoms): 2,770 s on 32 vCPUs (AMD EPYC).", "LAK bands of the undoped cell in VASP (128 atoms): 1,332 s on 32 vCPUs (Intel Xeon).", "r²SCAN stress of the doped cell in VASP (128 atoms): 5,418 s on 32 vCPUs (AMD EPYC).", "r²SCAN stress of the undoped cell in VASP (128 atoms): 1,191 s on 32 vCPUs (AMD EPYC)."]}